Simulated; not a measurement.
{"formula": "PdRhO2", "space_group": "R-3m", "property": "shifts of the vibrations at Γ with pressure", "method": {"name": "harmonic modes at Γ, from force constants by perturbation theory in r²SCAN, in cells with 2% less and more volume, with the shape and atoms relaxed", "program": "The DFT code, with our own scripts for the modes and their slopes", "known_error": "In our only test on a metal, Sb, the slope was nearly twice the measured one, while in 14 insulators without moments, half of 62 measured slopes, all under 10 cm⁻¹ per GPa, were met within 0.4."}, "notes": ["A Grüneisen parameter is −d ln ν/d ln V, and a slope is that times the frequency over the bulk modulus, both at zero pressure and 0 K.", "In our tests, two codes' Grüneisen parameters differed by up to 0.15 for lines above 170 cm⁻¹, and mostly by up to 0.4 for those from 90 to 150, and none under 90 was compared. For a line near 90 cm⁻¹ that pressure softens fast, they were −5.9 and −4.4.", "In our tests on 20 non-magnetic metals in r²SCAN, 1.5 times the k-points along each axis changed the highest line's Grüneisen parameter by 3% or less in 18, and by 10 and 14% in the other two.", "The k-points can move a metal's low modes far: in our tests a denser mesh raised one by half in one metal, and made a large imaginary one real in another."], "caution": "Some of these results are doubtful; see the notes after them.", "structure": {"cell": {"a": 3.036, "c": 18.087}, "sites": [["Pd", "3a", 0, 0, 0], ["Rh", "3b", 0, 0, 0.5], ["O", "6c", 0, 0, 0.1104]], "relaxed_in": "r²SCAN", "starting_structure": "a calculated one from the Materials Cloud three-dimensional crystals database, as copied in the data set Massive Atomic Diversity"}, "values": {"highest_mode_slope_cm-1_per_GPa": 4.3, "highest_mode_gruneisen_parameter": 1.2, "least_gruneisen_parameter_of_modes_from_50_cm-1": 0.3, "modes": [{"frequency_cm-1": 144, "symmetry": "Eu", "allowed_in": "infrared", "gruneisen_parameter": 0.3, "slope_cm-1_per_GPa": 0.2, "kinetic_energy_and_motion": "Pd 55%, Rh 40%"}, {"frequency_cm-1": 259, "symmetry": "A2u", "allowed_in": "infrared", "gruneisen_parameter": 1.62, "slope_cm-1_per_GPa": 2.2, "kinetic_energy_and_motion": "Pd 52%, Rh 48%"}, {"frequency_cm-1": 511, "symmetry": "Eg", "allowed_in": "Raman", "gruneisen_parameter": 1.08, "slope_cm-1_per_GPa": 3.0, "kinetic_energy_and_motion": "O 100%; stretches Rh–O"}, {"frequency_cm-1": 619, "symmetry": "Eu", "allowed_in": "infrared", "gruneisen_parameter": 1.17, "slope_cm-1_per_GPa": 3.9, "kinetic_energy_and_motion": "O 82%, Rh 17%; stretches Rh–O"}, {"frequency_cm-1": 646, "symmetry": "A1g", "allowed_in": "Raman", "gruneisen_parameter": 1.45, "slope_cm-1_per_GPa": 5.0, "kinetic_energy_and_motion": "O 100%; stretches Pd–O and Rh–O"}, {"frequency_cm-1": 677, "symmetry": "A2u", "allowed_in": "infrared", "gruneisen_parameter": 1.2, "slope_cm-1_per_GPa": 4.3, "kinetic_energy_and_motion": "O 86%; stretches Pd–O and Rh–O"}], "bulk_modulus_GPa": 187, "percent_change_of_axes_for_1_percent_of_volume": {"a": 0.46, "c": 0.08}}, "ground_state": {"method": "r²SCAN", "program": "dft", "energy_above_hull_meV_per_atom": 0, "magnetic_order": "none"}, "notes_on_the_results": {"notes": ["If it's really a metal, free electrons largely hide the infrared lines.", "A separate calculation of its harmonic spectrum, by frozen waves, found no imaginary mode at its own wavevectors."]}, "run_times": {"this_property": ["r²SCAN relaxation in a fixed cell, 5 runs (4 atoms, 5,324 k-points): from 8 s (1 step) to 13 s (3 steps) on 16 vCPUs (AMD EPYC), summing to 51 s.", "r²SCAN DFPT Γ-point phonons with their ground state, 3 runs (4 atoms, 4,624 k-points): 15 to 17 min each on 16 vCPUs (AMD EPYC), summing to 48 min.", "Together these used 13 vCPU-hours."]}}